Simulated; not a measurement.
{"formula": "SrGe3S4", "space_group": "Pm", "property": "Bader charges", "method": {"name": "r²SCAN, with Bader's analysis of the density", "program": "our DFT code", "known_error": "In our tests on over 100 crystals, our DFT code's and VASP's mean charges of an element differed by 0.01 e in the median, and by about 0.3 e at most, in perchlorates, where our DFT code's match a calculation with all the electrons."}, "notes": ["Sites are numbered by element in the order of the structure's list, and are given only where an element's atoms differ by 0.05 e or more.", "A Bader charge is not an oxidation state: in a salt it's usually smaller, and in an alloy it also counts how the atoms share the space.", "Our own script averages the atoms' charges, and gives any maximum of the density on a bond between two like atoms of a non-metal or metalloid to those atoms."], "structure": {"cell": {"a": 4.3, "b": 3.817, "c": 10.921, "beta": 91.49}, "sites": [["Sr", "1a", 0, 0, 0], ["Ge", "1a", 0.1774, 0, 0.5161], ["Ge", "1b", 0.5338, 0.5, 0.7159], ["Ge", "1b", 0.7737, 0.5, 0.2359], ["S", "1a", 0.4273, 0, 0.2316], ["S", "1a", 0.9023, 0, 0.7154], ["S", "1b", 0.4946, 0.5, 0.9287], ["S", "1b", 0.8477, 0.5, 0.4481]], "relaxed_in": "r²SCAN", "starting_structure": "a calculated one from the Open Quantum Materials Database"}, "values": {"mean_charges_e": {"Sr": 1.51, "Ge": 0.82, "S": -0.99}, "charges_of_unlike_sites_e": {"Ge1": 0.87, "Ge2": 0.85, "Ge3": 0.73, "S1": -0.97, "S2": -0.93, "S3": -1.23, "S4": -0.85}, "mean_basin_volumes_Å3": {"Sr": 18.1, "Ge": 18.6, "S": 26.3}}, "ground_state": {"method": "r²SCAN", "program": "our DFT code", "energy_above_hull_meV_per_atom": 103, "magnetic_order": "none"}, "notes_on_the_results": {"notes": ["The remaining notes are on the crystal's structure and ground state.", "At its size, the gap in r²SCAN is typically 20 to 40% too narrow, by our tests, and can be under half the real one."]}, "run_times": {"this_property": ["Our DFT code, r²SCAN single point with Bader charges (8 atoms, 224 k-points): 23 s on 4 vCPUs (AMD EPYC)."]}}